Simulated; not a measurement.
{"film": "amorphous In–Ga–Zn oxide (In:Ga:Zn = 2:1:3)", "defect": "an oxygen vacancy", "method": "Plane-wave PAW DFT in VASP 6.6.1, with the potentials In_d, Ga_d_GW, Zn, O and H, at 450 eV, in a periodic amorphous cell of about 72 metal atoms, made self-consistent at the one k-point (¼, ¼, ¼). Each run begins with a rough one in PBEsol, which in a charged cell gives a BRMIX warning, as it starts from neutral atoms. Every run is a single point at a structure that r²SCAN relaxed in our DFT code, in a cell that a learned potential had quenched. A defect's structure is a minimum from a search about one site. It needn't be the lowest there, nor its charge the stable one. The cell has one defect for about 100 O, and a uniform background cancels any charge. Its O are matched to the perfect film's by the least movement, which also names any vacant site, and a distance from the defect is from the nearest of that site and its H. r²SCAN and LAK are meta-GGAs, and HSE06 is a screened hybrid. A quadrupole coupling, as NMR sees it, is C_Q = eQV_zz/h, where V_zz is the largest principal value in size of the electric field gradient at the nucleus, with the atoms at rest and no spin. η is that tensor's asymmetry, from 0 to 1, and near 1 the sign of C_Q means little. Q is 2.85783 for ²H, −25.58 for ¹⁷O, 772 for ¹¹⁵In, 107 for ⁷¹Ga and 122 for ⁶⁷Zn, in mb (Pyykkö, Mol. Phys. 116, 1328, 2018), the last good to 8%. The cores are frozen, so their polarisation is left out. The atoms described are any H, any hydroxyl's O, the nearest metal to any H on metal and, where electrons are trapped, the nearby metal or pair of metals whose spheres gain most s electrons in r²SCAN. Beside an H, those must also match the metals that hold the electrons in our DFT code. If that leaves no O or no metal, the most changed one is added, which is that within 4 Å whose 1s level the defect moves most, up or down. In, Ga and Zn count as bonded to O within 2.65, 2.35 and 2.5 Å, and to H within 2.45, 2.2 and 2.25, and H to O within 1.3.", "film's_making": "The film is modelled by 7 cubic, periodic and stoichiometric cells of 162 atoms, with no surface and no hydrogen of their own. A learned potential cooled each from a melt, at 10 K/ps from 1,900 to 700 K, at no pressure. 3 more of this film's cells were dropped for beginning to crystallise. r²SCAN relaxed the cells to zero pressure, though a cube keeps a shear stress of about 1 GPa, and aged them: it put a vacancy (neutral, and +2) or a proton at each O, or a hydride beside each metal atom, relaxed, undid that and relaxed again, and kept any form that was over 0.04 eV lower with no O–O or metal–metal bond. A wider search can still find lower ones. A sputtered or ALD film isn't made so, and its structure may differ.", "known_errors": "Against PySCF's r²SCAN with all electrons in 11 small molecules, the gradients at In, Ga and Zn were on average 10 to 12% too small with the usual potentials, and 2 to 4% with semicore ones, which free the next s and p shells. With either they were about 4% too small at O, and 3% too large at H. In four cells of amorphous InGaZnO₄, semicore potentials raised In's by 10%, Ga's by 9% and Zn's by 4%. No value here is corrected for that. In five defects' cells with the usual potentials, a cutoff of 600 eV or four k-points moved an element's in r²SCAN by under 1% on average. No larger cell was tried, and no second code has repeated a film.", "lab_check": "Against seven measured couplings of Zn, Ga and O in crystalline oxides and hydroxides, r²SCAN's median miss was 20%, which misses our bar of 15%, LAK's 20% and HSE06's 18%. r²SCAN's were 20 to 26% too small at three Ga, 43% at the one Zn, and up to 17% too large at three O. With semicore potentials, which we tried afterwards, its median miss was 18%. We found none at In or H, or in a film.", "series": "Quadrupole couplings: oxygen vacancies in amorphous In–Ga–Zn oxide (In:Ga:Zn = 2:1:3)", "cell": {"name": "cell 3, site 151", "atoms_with_no_defect": "In24 Ga12 Zn36 O90", "side_Å": 12.69, "film's_density_g/cm³": 6.06}, "charge": "0", "metals_about_the_vacant_site_in_the_perfect_film": "In3", "atoms_within_4_Å_of_the_defect_or_described_below,_by_their_numbers_in_this_cell,_xyz_in_Å": "the vacant site: 0.00 0.00 0.00; In 12: 0.16 1.90 0.05; In 21: 1.68 -0.81 0.77; O 110: 0.64 -2.50 -0.29; In 16: -0.17 -1.57 -2.09; Ga 28: -2.33 0.11 1.35; O 86: -1.97 1.86 0.76; O 147: -1.82 -1.76 1.70; O 77: 2.19 0.84 2.04; O 141: 0.48 2.05 -2.33; O 115: -3.12 -0.16 -0.35; Ga 25: -0.94 -3.02 0.59; O 78: 1.78 -0.86 -2.60; O 127: -1.22 0.49 3.00; O 152: 1.15 -1.93 2.49; O 148: -1.79 -2.69 -1.06; O 79: -1.41 -0.36 -3.19; Zn 52: -0.48 -1.40 3.20; Zn 56: 0.68 1.30 3.21; O 130: 0.11 2.85 2.16; Zn 48: -3.28 1.76 -0.73; O 158: 1.91 3.34 -0.13; In 1: 2.19 1.11 -3.03; Zn 60: -1.01 1.49 -3.51; O 120: 3.67 -1.52 0.40", "about_this_form": ["In r²SCAN this form's highest filled level lies 0.3 to 0.7 eV under the conduction edge. "], "nuclei": [{"nucleus": "¹⁷O of atom 110", "is": "the most changed O within 4 Å", "neighbours_(and_how_many_O_each_metal_has)": "Ga at 1.88 Å (4 O), In at 2.18 Å (5 O), In at 2.25 Å (4 O), In at 2.34 Å (5 O)", "from_the_defect_Å": 2.6, "in_the_perfect_film": "Ga at 1.87 Å (4 O), In at 2.22 Å (5 O), In at 2.22 Å (5 O), In at 2.23 Å (6 O)", "moved_from_there_Å": 0.17, "in_the_perfect_film_in_r²SCAN": {"C_Q_MHz": 3.53, "η": 0.46}, "C_Q_MHz": {"r²SCAN": 3.12, "LAK": 2.95, "HSE06": 3.13}, "η": {"r²SCAN": 0.55, "LAK": 0.59, "HSE06": 0.55}}, {"nucleus": "¹¹⁵In of atom 12", "is": "a metal with a share of the trapped electrons", "neighbours": "O at 2.25, 2.27, 2.31, 2.36 and 2.41 Å; nearest metal Zn at 3.03 Å", "from_the_defect_Å": 1.91, "in_the_perfect_film": "O at 2.10, 2.19, 2.21, 2.22, 2.25 and 2.37 Å; nearest metal Zn at 3.00 Å", "moved_from_there_Å": 0.25, "s_electrons_gained_in_r²SCAN": 0.12, "in_the_perfect_film_in_r²SCAN": {"C_Q_MHz": 190, "η": 0.93}, "C_Q_MHz": {"r²SCAN": 150, "LAK": 157, "HSE06": 160}, "η": {"r²SCAN": 0.48, "LAK": 0.64, "HSE06": 0.54}}, {"nucleus": "¹¹⁵In of atom 21", "is": "a metal with a share of the trapped electrons", "neighbours": "O at 2.12, 2.14, 2.14 and 2.25 Å; nearest metal In at 3.18 Å", "from_the_defect_Å": 2.01, "in_the_perfect_film": "O at 2.09, 2.12, 2.12, 2.16 and 2.22 Å; nearest metal Zn at 3.14 Å", "moved_from_there_Å": 0.23, "s_electrons_gained_in_r²SCAN": 0.07, "in_the_perfect_film_in_r²SCAN": {"C_Q_MHz": 69, "η": 0.24}, "C_Q_MHz": {"r²SCAN": 74, "LAK": 83, "HSE06": 82}, "η": {"r²SCAN": 0.95, "LAK": 0.73, "HSE06": 0.82}}], "other_atoms_within_4_Å": {"columns": "the atom (and its neighbours), its distance from the defect in Å, C_Q in MHz in the perfect film in r²SCAN, the same here in r²SCAN, LAK and HSE06, and η here in r²SCAN", "rows": ["In 16 (5 O, was 6 O) 2.62 196 262 260 277 0.57", "Ga 28 (5 O) 2.70 22.1 18.7 18.7 19.4 0.29", "O 86 (In2GaZn) 2.82 1.09 1.52 1.50 1.50 0.60", "O 147 (InGa2Zn) 3.05 -1.83 -2.09 -1.97 -2.22 0.49", "O 77 (In2Zn) 3.11 4.93 5.13 4.79 5.32 0.36", "O 141 (In3Zn) 3.14 2.19 2.13 2.07 2.31 0.32", "O 115 (Ga2Zn) 3.14 5.02 4.71 4.39 4.90 0.32", "Ga 25 (4 O) 3.21 -21.9 -22.0 -22.0 -22.8 0.75", "O 78 (In2Zn) 3.26 2.51 3.08 2.81 3.29 0.81", "O 127 (GaZn3) 3.28 1.39 1.41 1.33 1.43 0.96", "O 152 (InZn2) 3.35 3.76 3.95 3.64 4.12 0.39", "O 148 (InGa2) 3.40 3.68 3.95 3.78 4.10 0.28", "O 79 (In2Zn) 3.51 4.95 5.19 4.71 5.48 0.78", "Zn 52 (4 O) 3.53 25.1 25.6 26.2 26.1 0.94", "Zn 56 (4 O) 3.53 21.0 25.2 25.6 25.5 0.63", "O 130 (In2Zn2) 3.57 -1.73 -1.84 -1.67 -2.02 0.56", "Zn 48 (4 O) 3.80 -17.4 -15.6 -15.8 -16.2 0.97", "O 158 (In2Zn2) 3.85 1.87 1.63 1.54 1.76 0.81", "In 1 (4 O) 3.90 -153 -118 -117 -127 0.65", "Zn 60 (4 O) 3.94 12.7 12.1 12.2 12.3 0.53", "O 120 (In2Zn) 3.99 4.80 4.71 4.33 4.99 0.85"]}, "run_times": ["r²SCAN ground state, with core levels and field gradients, in VASP, 2 runs (161 to 162 atoms): 637 to 731 s each on 16 vCPUs (AMD EPYC, Intel Xeon).", "LAK ground state, with core levels and field gradients, in VASP (161 atoms): 588 s on 16 vCPUs (AMD EPYC).", "HSE06 ground state, with core levels and field gradients, in VASP (161 atoms): 3,733 s on 16 vCPUs (AMD EPYC)."]}